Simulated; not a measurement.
{"formula": "Sr2Cu4Ga3Ge", "space_group": "P-4m2", "property": "orbital make-up of the electronic states", "method": {"name": "r²SCAN, with Löwdin's projections of the states", "program": "our DFT code", "known_error": "In our tests on 61 crystals, our DFT code and VASP agreed within 0.05 eV on a centre and 1 point on a share nine times in ten, but another choice of orbitals often changes a share by 10 to 60% of itself, and typically moves a centre by 0.1 eV, or by 0.3 for an early metal's d and 0.7 for a metal's p."}, "notes": ["Our DFT code projects the states on free atoms' orbitals, made orthogonal by Löwdin's method, and our own script averages over energy, so counts and shares are approximate.", "A shell's centre is the mean energy of the middle 80% of its filled states, over all its element's atoms, and its marks are the means around their 10% and 90% points. Its count includes its share of the bonds, so a formally empty shell has one too.", "Energies are from the Fermi level, and states are counted down to −12 eV, or −17 for Ga 4s, Ga 4p, Ge 4s and Ge 4p. A shell may have gaps between its marks, so its centre is a mean and needn't be a level. Weight in a distant band can pull a mark far out, and the centre too.", "Densities of states are of both spins, and are converged to about 5%, except beside narrow peaks and in dips. Those at the Fermi level are averaged over about 0.1 eV, so beside a steep edge they take in its tail.", "The rest of the states lies in shells that aren't named, such as most elements' outer s, or in no orbital, as between the atoms. Most metals' empty p shells aren't projected on, so their neighbours' counts and shares take in part of that weight.", "The empty d shell of Sr is projected on for the shares, and not for the counts.", "The d shell of Sr is wide enough to take in part of the neighbours' states, so its weight at the Fermi level can be too high."], "structure": {"cell": {"a": 4.3, "c": 10.115}, "sites": [["Sr", "2g", 0, 0.5, 0.2499], ["Cu", "1a", 0, 0, 0], ["Cu", "1b", 0.5, 0.5, 0], ["Cu", "2g", 0, 0.5, 0.6291], ["Ga", "1c", 0.5, 0.5, 0.5], ["Ga", "2g", 0, 0.5, 0.8828], ["Ge", "1d", 0, 0, 0.5]], "relaxed_in": "r²SCAN", "starting_structure": "a calculated one from the Alexandria database"}, "values": {"filled_shells": {"Cu 3d": {"electrons_per_atom": 9.7, "centre_eV": -3.28, "lower_mark_eV": -4.0, "upper_mark_eV": -2.5}, "Ga 4s": {"electrons_per_atom": 1.5, "centre_eV": -6.22, "lower_mark_eV": -8.3, "upper_mark_eV": -1.6}, "Ga 4p": {"electrons_per_atom": 2.7, "centre_eV": -2.4, "lower_mark_eV": -5.7, "upper_mark_eV": -0.3}, "Ge 4s": {"electrons_per_atom": 1.6, "centre_eV": -8.41, "lower_mark_eV": -10.3, "upper_mark_eV": -2.8}, "Ge 4p": {"electrons_per_atom": 3.3, "centre_eV": -2.89, "lower_mark_eV": -6.3, "upper_mark_eV": -0.6}}, "states_at_the_fermi_level_per_eV_per_atom": 0.41, "mean_states_per_eV_per_atom_in_ranges_from_the_fermi_level": {"−1.5 to 0 eV": 0.44, "−0.3 to 0 eV": 0.42, "0 to 0.3 eV": 0.43, "0 to 1.5 eV": 0.36}, "shares_at_the_fermi_level_percent": {"Ga 4p": 43, "Sr 4d": 23, "Cu 3d": 11, "Ge 4p": 9, "Ga 4s": 4, "Ge 4s": 1, "the rest": 8}, "states_at_the_fermi_level_per_eV_per_atom_of_its_element": {"Sr 4d": 0.46, "Cu 3d": 0.12, "Ga 4s": 0.06, "Ga 4p": 0.59, "Ge 4s": 0.051, "Ge 4p": 0.35}}, "ground_state": {"method": "r²SCAN", "program": "our DFT code", "energy_above_hull_meV_per_atom": 77, "magnetic_order": "none"}, "notes_on_the_results": {"notes": ["Within 1.5 eV of the Fermi level the density of states, per eV and atom and averaged over about 0.1 eV, is highest (0.49) at −1.35 eV. Within 1.5 eV of the Fermi level it is lowest (0.24) at the upper end of that range."]}, "run_times": {"this_property": ["Our DFT code, r²SCAN single point with density of states, 2 runs (10 atoms, 256 k-points, 1,575-point k-mesh for the density of states): 39 to 44 s each on 16 vCPUs (AMD EPYC).", "Of these, the runs added for the analysis of the shells (methods run: r²SCAN) used 12 vCPU-minutes.", "Of these, the runs added for the analysis of the Fermi level (methods run: r²SCAN) used 10 vCPU-minutes.", "A calculation may also rest on runs that weren't added for it."]}}